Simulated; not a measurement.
{"formula": "TlErTe2", "space_group": "R-3m", "property": "electronic permittivity and Born charges", "method": {"name": "HSE06 perturbation theory, with the ions held, on the structure from r²SCAN+rVV10", "program": "our DFT code", "known_error": "In our tests of HSE06 on 19 crystals without moments, the electronic permittivity was typically 2% from the measured one, and at worst 35% too low, but no tested crystal had 4f in the core."}, "notes": ["The indices and the reflectance, at normal incidence, hold well below the gap and above the vibrations, and the polarisability is by Clausius and Mossotti's relation. A single permittivity is a mean over directions, and the single index and the reflectance follow from the mean electronic permittivity. The principal indices are listed lowest first, and the birefringence is their spread.", "Tensors have x along a and y in the plane of a and b, and a Born tensor is that of the atom at its site's listed position, with a row for each direction of the field.", "The structure's stability wasn't tested in HSE06.", "The values leave out spin–orbit coupling.", "The remaining notes are on the crystal's structure and ground state.", "Er is calculated as trivalent, with its 4f electrons held in the core, so their moment and levels are left out. Its PAW file is pslibrary's, regenerated with an added f projector that was set by agreement with VASP.", "Without spin–orbit coupling, a narrow gap in r²SCAN+rVV10 of a compound of Sb, Te, Hg or Tl can be too wide as well as too narrow.", "With spin–orbit coupling a gap in r²SCAN+rVV10 is usually too narrow, so it needn't be nearer the real one than the gap without.", "The ground state's values with spin–orbit coupling are our DFT code's without it, plus the changes that VASP finds in r²SCAN, since our DFT code can't add it with our PAW files that hold 4f electrons in the core."], "caution": "Some of these results are doubtful; see the notes after them.", "values": {"electronic_permittivity": 8.68, "refractive_index": 2.95, "principal_refractive_indices": [2.907, 2.907, 3.025], "birefringence": 0.118, "reflectance_below_the_gap": 0.243, "electronic_polarisability_Å3_per_formula_unit": 23.0, "electronic_permittivity_tensor": [[8.45, 0, 0], [0, 8.45, 0], [0, 0, 9.15]], "born_charges_e": [{"site": "Tl", "mean": 2.24, "tensor": [[1.75, 0, 0], [0, 1.75, 0], [0, 0, 3.22]]}, {"site": "Er", "mean": 3.68, "tensor": [[4.19, 0, 0], [0, 4.19, 0], [0, 0, 2.66]]}, {"site": "Te", "mean": -2.96, "tensor": [[-2.97, 0, 0], [0, -2.97, 0], [0, 0, -2.94]]}]}, "structure": {"cell": {"a": 4.369, "c": 24.278}, "sites": [["Tl", "3a", 0, 0, 0], ["Er", "3b", 0, 0, 0.5], ["Te", "6c", 0, 0, 0.2377]], "relaxed_in": "r²SCAN+rVV10", "starting_structure": "a calculated one from the Materials Project"}, "ground_state": {"method": "r²SCAN+rVV10", "program": "our DFT code", "energy_above_hull_meV_per_atom": 0, "magnetic_order_without_4f_moments": "none"}, "notes_on_the_results": {"notes": ["The field's first k-mesh was too coarse, so HSE06's response is from a finer one.", "Where the gap without exact exchange is narrow or closed, as it is here, HSE06's electronic permittivity can be far off.", "The remaining notes are on the crystal's structure and ground state.", "The ground state's band edges weren't searched for again with spin–orbit coupling, so its gap with that may be too wide."]}, "run_times": {"this_property": ["Our DFT code, HSE06 single point (4 atoms, 32 k-points): 22 s on 16 vCPUs (Intel Xeon).", "Our DFT code, HSE06 DFPT permittivity and Born charges with their ground state (4 atoms, 32 k-points): 4.2 min on 16 vCPUs (Intel Xeon).", "Our DFT code, HSE06 DFPT permittivity and Born charges with their ground state (4 atoms, 196 k-points, 256-point k-mesh for the field's response in a reduced basis, 2,160-point k-mesh for the sum of the electric susceptibility, 3×3×3 k-mesh for the exact exchange in that response): 19 min on 32 vCPUs (Intel Xeon).", "Our DFT code, r²SCAN DFPT permittivity and Born charges with their ground state, 2 runs (4 atoms): 77 s (32 k-points) and 4.0 min (108 k-points, 864-point k-mesh for the field's response in a reduced basis, 1,176-point k-mesh for the sum of the electric susceptibility) on 4 vCPUs.", "Together these used 11 vCPU-hours."]}}